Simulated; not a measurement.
{"material": "amorphous SiO₂/largely crystalline HfO₂ with an oxide layer of 50% Ba and 50% Po", "family": "dipole layers between amorphous silica and largely crystalline hafnia", "design": {"dopant": "Ba", "codopant": "Po", "share": 50}, "added_cations_1e14_per_cm2": {"Ba": 3.63, "Po": 3.63}, "method": "Learned potentials made this structure. NEP89 quenched the two films, and PET-MAD relaxed them, and then, with every mass set to 25 u, melted the middle of the stack at 5000 K, held it at 3200 K for 4.5 ps, cooled it to 1400 K in 9 ps and then to 100 K, and relaxed it. r²SCAN at 500 eV (PAW, Γ point, dipole correction) then relaxed it for up to 12 steps, towards 0.12 eV/Å. Atoms tagged 0 stayed where the potentials put them, and those tagged 2 moved as one body. The undoped stacks' and crystalline oxides' values were calculated beforehand in the DFT code, with the same PAW files. A threshold shift is the vacuum step of a blank, which is the same stack with a layer of HfO₂, less this stack's.", "check_against_measurements": "This method missed its check: for six elements, differences between mean shifts were 0.32 V off, where 0.25 was allowed and predicting no change gives 0.44. That supports a large change's direction, and not its size. The other quantities are unchecked. No measured shift was compared for Ba. No measured shift was compared for Po.", "limits": "There is no silicon channel, gate metal or fixed charge, and the layer was put at the interface by hand. The potentials have no explicit long-range electrostatics. PET-MAD's energies favour large dipoles more than r²SCAN's do, so it probably exaggerates differences between layers. The slab's free faces can set its gap. The melt's height is fixed by an assumed volume for each oxide, which the added thickness mostly repeats.", "note": "This is one small glass. Its step scatters from glass to glass by 0.6 to 1.2 V, depending on the layer, so only the mean of many is a prediction. A state's shares are as the DFT code divides it among the atoms, and another division would give other shares.", "zero_of_the_shifts": "The blank only adds HfO₂ to HfO₂, which should shift nothing, yet its vacuum step lies 0.26 ± 0.05 V from that of the stack with no layer, for an unknown cause. So the zero of these shifts is unsure by about that much, and those from the blank were mostly more negative than the measured ones.", "threshold_shift_of_all_cells_V": {"mean": -1.152, "standard_error": 0.073, "cells": 127, "mean_from_the_stack_with_no_layer": -0.888}, "r2SCAN": {"vacuum_step_hafnia_less_silica_eV": -1.583, "slab_gap_eV": 3.809, "highest_filled_state_shares": {"Si": 0.02, "O": 0.89, "Hf": 0.03, "Ba": 0.01, "Po": 0.06}, "lowest_empty_state_shares": {"Si": 0.02, "O": 0.5, "Hf": 0.06, "Ba": 0.02, "Po": 0.39}, "threshold_shift_V": -0.818, "largest_force_left_eV_per_angstrom": 0.088, "dopants": {"Ba": {"effective_coordination_number": 5.81, "oxygen_bond_angstrom": 2.705, "share_of_its_oxygens_on_Si": 0.42, "share_of_its_oxygens_on_Hf": 0.62}, "Po": {"effective_coordination_number": 4.3, "oxygen_bond_angstrom": 2.139, "share_of_its_oxygens_on_Si": 0.5, "share_of_its_oxygens_on_Hf": 0.38}}, "Si_O_Si_bridges": 42, "oxygens_on_one_Si": 13, "O_O_bonds": 0}, "structure_from_the_learned_potentials": {"cell_angstrom": [10.5, 10.5, 30.0], "elements": "Si O O O O O Si Si Si O O Si O O O O Si O Si O O Si Si O O O Si O O Si O O Si Si O Si O Si O O Si Si Si O O O O O Si O O O O O O O O O Si O O O Si O Si O Si O O O Si O Hf Hf Hf O O O O O O O O O O O O Hf Hf Hf O O Hf Hf Hf O Hf Hf O Hf Hf O O O O O Hf O O O Hf Hf O Hf O O O Hf O Hf O O O O O O O O Hf O O O O O O Hf Hf Hf O Hf O O O O O O O O Ba Ba Po O O Ba O O Po O O Po Po O Ba O", "tags": "11100010111010010101100000010100011110001100100101010010101101101001010122221122211221111112112221212121112211112111221221111222221221212221112211111111111111111111", "positions_angstrom": [[2.501, 7.422, 12.378], [9.018, 5.158, 10.041], [6.959, 6.238, 12.146], [1.648, 9.165, 5.825], [3.771, 7.743, 5.447], [7.476, 1.032, 6.088], [1.322, 2.699, 13.436], [8.667, 5.42, 8.501], [4.195, 8.621, 17.525], [8.267, 1.031, 12.334], [4.57, 3.906, 14.168], [5.131, 8.196, 6.234], [10.368, 10.055, 12.797], [7.151, 5.95, 8.381], [3.136, 3.356, 7.39], [1.222, 3.712, 14.773], [9.757, 3.975, 6.478], [6.78, 8.104, 14.118], [4.71, 3.02, 7.362], [4.681, 0.078, 10.275], [2.031, 4.234, 9.655], [0.182, 9.459, 6.441], [2.316, 7.725, 6.143], [6.136, 0.165, 8.11], [9.752, 8.157, 6.103], [8.655, 4.036, 7.667], [6.038, 0.501, 6.55], [0.145, 2.166, 12.34], [9.465, 2.635, 5.673], [2.532, 4.528, 11.2], [4.958, 1.707, 6.424], [1.26, 6.576, 5.724], [10.224, 6.617, 6.288], [4.581, 9.075, 10.974], [4.234, 1.677, 19.063], [7.062, 2.042, 11.869], [0.907, 7.753, 12.236], [5.891, 5.716, 7.392], [1.317, 1.88, 8.692], [0.708, 3.971, 7.196], [5.624, 1.148, 9.372], [4.273, 2.944, 12.899], [0.189, 0.71, 8.85], [9.818, 6.382, 7.86], [8.726, 8.047, 12.238], [0.458, 9.828, 8.017], [9.933, 0.17, 5.725], [6.832, 1.612, 10.336], [9.016, 1.282, 6.441], [1.522, 4.072, 12.359], [6.062, 6.858, 6.218], [10.226, 0.485, 10.382], [9.345, 1.273, 8.062], [4.539, 5.926, 8.284], [3.942, 7.926, 10.023], [2.402, 7.455, 7.753], [2.773, 6.142, 11.412], [9.585, 5.311, 5.55], [9.865, 0.831, 11.941], [5.62, 1.972, 12.675], [4.741, 8.423, 7.804], [3.394, 8.856, 12.138], [10.134, 8.462, 13.003], [5.104, 2.772, 8.906], [7.078, 7.853, 12.592], [5.697, 9.625, 5.727], [1.774, 3.389, 8.261], [9.52, 6.616, 16.931], [5.662, 4.224, 6.792], [3.957, 3.764, 11.52], [3.788, 7.325, 8.56], [6.048, 8.674, 11.573], [4.402, 4.52, 24.113], [7.902, 9.773, 24.132], [6.151, 1.856, 23.017], [7.902, 0.741, 22.739], [2.701, 7.321, 20.943], [9.736, 7.411, 20.848], [6.153, 8.478, 24.501], [4.403, 3.267, 22.529], [7.905, 8.522, 22.546], [8.16, 7.719, 18.792], [3.257, 5.508, 16.195], [6.149, 5.667, 24.546], [6.148, 0.422, 24.553], [8.964, 5.112, 14.366], [9.61, 10.008, 20.648], [2.552, 6.033, 19.39], [4.58, 8.727, 20.458], [4.324, 3.279, 20.396], [5.961, 4.477, 20.384], [4.402, 0.74, 22.731], [9.754, 6.419, 18.947], [1.037, 3.336, 20.425], [4.401, 9.774, 24.128], [0.901, 0.741, 22.732], [0.901, 4.522, 24.119], [7.704, 3.485, 20.471], [4.404, 8.52, 22.545], [6.196, 0.939, 18.986], [7.9, 4.52, 24.117], [1.086, 7.456, 18.923], [2.652, 0.424, 24.549], [3.906, 4.39, 18.588], [6.146, 10.002, 20.619], [10.117, 4.053, 16.681], [2.653, 7.11, 23.026], [9.648, 3.228, 24.492], [9.689, 2.351, 20.781], [0.794, 4.973, 19.241], [2.47, 0.655, 18.61], [0.909, 8.855, 20.385], [9.655, 8.48, 24.502], [7.909, 8.869, 20.4], [6.109, 2.035, 20.844], [9.62, 1.196, 16.935], [7.902, 5.996, 22.733], [9.651, 1.859, 23.021], [0.812, 1.433, 14.567], [9.653, 7.111, 23.027], [2.653, 5.669, 24.546], [2.816, 9.798, 20.196], [7.832, 2.264, 18.901], [6.15, 7.445, 20.858], [2.534, 2.044, 20.878], [2.653, 3.228, 24.484], [0.897, 3.268, 22.535], [9.653, 0.423, 24.553], [2.652, 1.857, 23.015], [7.901, 3.268, 22.532], [2.74, 4.594, 20.796], [9.651, 5.668, 24.547], [0.903, 5.993, 22.733], [0.684, 10.16, 18.784], [0.902, 8.519, 22.545], [9.565, 0.951, 19.028], [0.902, 9.775, 24.128], [6.152, 7.111, 23.025], [6.15, 3.226, 24.486], [0.679, 2.326, 16.37], [8.549, 4.971, 19.542], [5.846, 4.778, 16.276], [4.403, 5.993, 22.728], [2.652, 8.481, 24.499], [3.996, 7.468, 18.722], [2.844, 7.134, 13.94], [5.223, 9.569, 18.366], [7.906, 10.262, 18.712], [2.403, 10.038, 14.681], [7.82, 2.994, 15.698], [8.736, 5.227, 12.09], [5.866, 2.035, 17.098], [2.92, 2.045, 13.246], [6.278, 6.054, 18.497], [7.606, 3.539, 12.209], [2.906, 9.521, 17.232], [0.115, 5.634, 15.441], [10.176, 8.113, 14.557], [2.506, 1.564, 16.761], [4.279, 3.433, 16.683], [4.607, 6.198, 14.894], [0.926, 2.193, 18.714], [8.236, 8.816, 16.239], [4.904, 7.904, 16.263]]}, "structure_after_r2SCAN": {"cell_angstrom": [10.5, 10.5, 30.0], "elements": "Si O O O O O Si Si Si O O Si O O O O Si O Si O O Si Si O O O Si O O Si O O Si Si O Si O Si O O Si Si Si O O O O O Si O O O O O O O O O Si O O O Si O Si O Si O O O Si O Hf Hf Hf O O O O O O O O O O O O Hf Hf Hf O O Hf Hf Hf O Hf Hf O Hf Hf O O O O O Hf O O O Hf Hf O Hf O O O Hf O Hf O O O O O O O O Hf O O O O O O Hf Hf Hf O Hf O O O O O O O O Ba Ba Po O O Ba O O Po O O Po Po O Ba O", "tags": "11100010111010010101100000010100011110001100100101010010101101101001010122221122211221111112112221212121112211112111221221111222221221212221112211111111111111111111", "positions_angstrom": [[2.492, 7.474, 12.252], [9.028, 5.173, 10.033], [6.929, 6.326, 12.224], [1.648, 9.165, 5.825], [3.771, 7.743, 5.447], [7.476, 1.032, 6.088], [1.344, 2.704, 13.336], [8.667, 5.42, 8.501], [4.171, 8.768, 17.346], [8.258, 1.075, 12.322], [4.511, 3.936, 14.08], [5.131, 8.196, 6.234], [10.329, 10.08, 12.786], [7.151, 5.95, 8.381], [3.136, 3.356, 7.39], [1.216, 3.729, 14.643], [9.757, 3.975, 6.478], [6.933, 8.38, 14.023], [4.71, 3.02, 7.362], [4.662, 0.128, 10.248], [2.034, 4.275, 9.608], [0.182, 9.459, 6.441], [2.316, 7.725, 6.143], [6.136, 0.165, 8.11], [9.752, 8.157, 6.103], [8.655, 4.036, 7.667], [6.038, 0.501, 6.55], [0.125, 2.2, 12.289], [9.465, 2.635, 5.673], [2.563, 4.558, 11.132], [4.958, 1.707, 6.424], [1.26, 6.576, 5.724], [10.224, 6.617, 6.288], [4.6, 9.12, 10.925], [4.281, 1.838, 18.872], [7.054, 2.073, 11.835], [0.93, 7.852, 11.982], [5.891, 5.716, 7.392], [1.317, 1.88, 8.692], [0.708, 3.971, 7.196], [5.633, 1.167, 9.357], [4.275, 2.967, 12.807], [0.189, 0.71, 8.85], [9.818, 6.382, 7.86], [8.75, 8.08, 12.038], [0.458, 9.828, 8.017], [9.933, 0.17, 5.725], [6.854, 1.618, 10.306], [9.016, 1.282, 6.441], [1.551, 4.082, 12.269], [6.062, 6.858, 6.218], [10.218, 0.475, 10.374], [9.345, 1.273, 8.062], [4.539, 5.926, 8.284], [3.942, 7.96, 10.006], [2.402, 7.455, 7.753], [2.8, 6.168, 11.333], [9.585, 5.311, 5.55], [9.847, 0.855, 11.919], [5.607, 1.979, 12.62], [4.741, 8.423, 7.804], [3.434, 8.895, 12.101], [10.156, 8.469, 12.814], [5.104, 2.772, 8.906], [7.13, 7.964, 12.518], [5.697, 9.625, 5.727], [1.774, 3.389, 8.261], [9.568, 6.722, 16.732], [5.662, 4.224, 6.792], [3.993, 3.798, 11.43], [3.788, 7.325, 8.56], [6.078, 8.734, 11.485], [4.407, 4.644, 23.906], [7.908, 9.896, 23.924], [6.157, 1.979, 22.809], [7.907, 0.864, 22.531], [2.695, 7.443, 20.735], [9.75, 7.523, 20.643], [6.159, 8.602, 24.293], [4.408, 3.391, 22.321], [7.911, 8.645, 22.338], [8.197, 7.86, 18.579], [3.136, 5.582, 16.071], [6.155, 5.791, 24.338], [6.154, 0.545, 24.345], [9.008, 5.154, 14.261], [9.613, 10.126, 20.468], [2.557, 6.145, 19.19], [4.597, 8.85, 20.266], [4.352, 3.436, 20.2], [5.982, 4.611, 20.165], [4.407, 0.863, 22.524], [9.768, 6.541, 18.748], [1.035, 3.477, 20.233], [4.407, 9.898, 23.921], [0.907, 0.865, 22.524], [0.907, 4.645, 23.911], [7.715, 3.607, 20.26], [4.41, 8.643, 22.337], [6.214, 1.055, 18.777], [7.906, 4.643, 23.909], [1.099, 7.587, 18.707], [2.657, 0.548, 24.342], [3.915, 4.519, 18.412], [6.138, 10.134, 20.418], [10.181, 4.145, 16.574], [2.659, 7.234, 22.818], [9.654, 3.352, 24.284], [9.678, 2.478, 20.579], [0.8, 5.105, 19.058], [2.481, 0.841, 18.538], [0.924, 8.959, 20.19], [9.66, 8.604, 24.294], [7.912, 8.992, 20.2], [6.141, 2.165, 20.638], [9.626, 1.264, 16.767], [7.908, 6.119, 22.526], [9.656, 1.982, 22.813], [0.903, 1.42, 14.474], [9.659, 7.235, 22.819], [2.659, 5.792, 24.339], [2.839, 9.929, 20.039], [7.823, 2.414, 18.653], [6.163, 7.573, 20.643], [2.523, 2.149, 20.63], [2.658, 3.352, 24.276], [0.903, 3.392, 22.327], [9.658, 0.547, 24.346], [2.657, 1.981, 22.807], [7.907, 3.392, 22.324], [2.738, 4.712, 20.613], [9.657, 5.792, 24.339], [0.909, 6.116, 22.525], [0.707, 10.308, 18.637], [0.908, 8.642, 22.337], [9.572, 1.069, 18.871], [0.907, 9.898, 23.92], [6.158, 7.234, 22.817], [6.156, 3.35, 24.278], [0.702, 2.403, 16.231], [8.552, 5.092, 19.316], [5.806, 4.929, 16.122], [4.409, 6.117, 22.52], [2.657, 8.604, 24.291], [3.99, 7.597, 18.516], [2.737, 7.164, 13.822], [5.282, 9.652, 18.146], [7.921, 10.395, 18.548], [2.623, 10.13, 14.54], [7.842, 3.177, 15.728], [8.666, 5.272, 12.068], [5.834, 2.044, 16.847], [2.935, 2.048, 13.11], [6.295, 6.22, 18.298], [7.546, 3.588, 12.156], [2.914, 9.732, 17.131], [0.16, 5.711, 15.302], [10.209, 7.985, 14.33], [2.587, 1.786, 16.665], [4.275, 3.473, 16.54], [4.484, 6.247, 14.809], [0.911, 2.33, 18.53], [8.453, 9.044, 16.054], [4.698, 8.057, 15.992]]}, "run_times": ["melt and quench of 2 cells with the learned potential PET-MAD, 64 runs (164 atoms): 2,503 to 6,316 s each on 4 vCPUs (AMD EPYC, Intel Xeon).", "r²SCAN relaxation, 127 runs (164 atoms): 469 to 2,619 s each on 16 vCPUs (AMD EPYC, Intel Xeon).", "HSE06 single point, 4 runs (164 atoms): 750 to 1,124 s each on 16 vCPUs (AMD EPYC, Intel Xeon)."]}